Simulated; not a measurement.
{"property": "formation energy and charge levels of a defect in a 2D semiconductor or insulator", "host": "monolayer GeS (puckered)", "formula": "GeS", "defect": "Te on a site of S", "symbol": "Te_S", "series": ["Atoms on a site of S, in monolayer GeS, with what is put in changing", "Monolayers with Te on the site of an anion, with the host changing"], "method": "Plane-wave PAW DFT in our DFT code, on a free-standing monolayer that repeats only in its plane, with no symmetry and no vibrations. r²SCAN+rVV10 made 88 rough relaxations in a cell of 48 sites at one k-point, from different sites, remade bonds, random moves and net spins, and from the lowest neutral shapes among 120 relaxations in a learned potential. The search had no starts from the learned potential PET-MAD. In 3,051 other cases its starts gave a neutral form over 0.1 eV (4% of a typical gap) below the other first starts' in 1.0%, and such a form of another defect in 2.4%. That test covered only neutral states. r²SCAN+rVV10 relaxed the lowest few at each charge in the main cell of 100 sites at Γ, and HSE06, which has no dispersion here, relaxed the lowest few of those, and each charge's shape at the next. r²SCAN+rVV10 also tried HSE06's lowest. rev-vdW-DF2 relaxed only r²SCAN+rVV10's lowest, or failing that HSE06's. Each of these three functionals has its own lattice, which is held. Forces were brought under 0.025 eV/Å. The charges from −2 to +2 were tried. The screened hybrid is a single point on HSE06's structure. It is r²SCAN with a share of exact exchange that follows the sheet's calculated screening, from 12% at short range to 100% at long range. Spin–orbit coupling is only in the values that name it, which are single points with any moment along the normal. Each listed charge's lowest state in the main cell was tested by our DFT code's search for lower electronic states. A charged cell is corrected to a lone defect by our own form of the dielectric-slab correction (after Komsa and others, Phys. Rev. X 4, 031044), with r²SCAN+rVV10's static polarisabilities and the far atoms' potentials. The large cell has 196 sites.", "lab_check_and_known_error": "This kind missed its lab check for levels, sites and ionisation energies, and passed it for the type of doping. The levels were measured by tunnelling in Mo and W dichalcogenides on substrates, while these sheets are free, and are themselves uncertain by 0.1 to 0.35 eV. With spin–orbit shifts added, HSE06's one-electron levels missed 21 measured depths by 0.30 eV on average (14% of the gap, against a mark of 10%), mostly by being shallower, and ordered 87% of clearly different pairs rightly. Its charge transition levels missed 12 by 0.29 eV (15%), the screened hybrid's by 0.27 (14%), and both ordered only 55% rightly. HSE06 had the measured type of doping in 24 of 26 cases, and the site, shape or spin in 10 of 14, some of them measured on thicker crystals, and two hosts' ionisation energies missed by 3% on average. Before doubtful measurements were set aside those were 25 of 29, 10 of 15 and, for three hosts, 6%. No formation energy was checked against a measurement. In r²SCAN+rVV10, and mostly in Mo and W dichalcogenides, a cell about twice as large moved formation energies and levels by 0.02 eV on average (under 1% of the mean energy or gap), though a shallow carrier's can move by 0.2. In that functional VASP repeated 49 formation energies to 0.02 eV on average (0.7% of their mean size), and 99 levels to under 0.01 eV (0.3% of the gap). In 59 cases from across this kind, a search with three times the starts found an HSE06 state that was over 0.1 eV lower (4% of a typical gap) at 10 of 195 charges, by up to 0.85 eV, though at none in a Mo or W dichalcogenide.", "definitions": "A defect counts as named while its guests stay near their sites and no other atom leaves its own by most of a bond. Other defects of the same atoms, such as swaps, weren't searched in full. Charge transition levels are thermodynamic, between the lowest shapes and spins found at each charge, and include the weakly screened energy of charging a sheet in vacuum. Of the band gaps, only the screened hybrid's and G₀W₀'s have that energy too, so a level just beyond another method's edge (a negative depth) can be inside a free sheet's gap. The screened hybrid's depths can be a few tenths of an eV too large, as its gap is mostly wider than G₀W₀'s and lacks spin–orbit coupling. A substrate or a dielectric would narrow the gap, and make donors and acceptors shallower. A carrier spreads over the cell if its mean weight on the outer half of the atoms is over 60% of that on all. A charge that is only such a carrier isn't counted, and a method that doesn't hold a charge has no value for its levels. A defect that is positive at mid-gap acts as a donor, and one that is negative as an acceptor, while a neutral one may still be a deep trap. There two charges are given where a level lies within 0.1 eV, and a neutral defect's spread carrier counts as given up. The screening length is 2π times the in-plane polarisability. One-electron levels are Kohn–Sham eigenvalues above that method's valence band, aligned by the far atoms with no charge correction. They're among the ten bands on either side of the last filled one, less those that spread over the cell. Without spin or spin–orbit coupling each holds two electrons. HSE06's solid reservoirs have r²SCAN+rVV10's cells, which are scaled to its own minimum unless they hold layers, chains or molecules. In a limit that is rich in one of the host's elements, the monolayer sets the other's, and no further compound is considered. A method in which the monolayer is unstable against its elements has no such limits. Heights count from the bent sheet, and nearest atoms are in Å from the defect's middle, with z along the normal. Moments are Hirshfeld's. A small v is a vacancy.", "notes": ["Te_S(+2) is counted, in r²SCAN+rVV10 and the runs that start from it, with another shape. There: One Te lies 0.67 Å outwards and 0.49 Å sideways from a site of S, with 4 Ge at 2.78, 2.85, 2.87 and 2.92 Å. The sheet bends by 0.3 Å across the cell.", "Te_S(+2) fits the model of its charge poorly, so its correction is less sure.", "Te_S(+1) is counted, in r²SCAN+rVV10 and the runs that start from it, with another shape. There: One Ge lies 1.17 Å inwards and 1.15 Å sideways from a site of Ge, with 2 S at 2.29 and 2.31 Å, 1 Te at 2.54 Å and 1 Ge at 2.62 Å. One Te lies 1.32 Å outwards and 0.41 Å sideways from a site of S, with 2 Ge at 2.54 and 2.74 Å. From it, that site's other neighbours are 1 Ge at 4.33 Å. Those two sites are 2.40 Å apart. The sheet bends by 0.5 Å across the cell.", "Te_S(-2) fits the model of its charge poorly, so its correction is less sure.", "In the screened hybrid the charge +1 is stable over less than 0.15 eV, which is within the method's error.", "In the screened hybrid the charge -1 isn't listed as stable, since it's the lowest only at Fermi levels where the perfect sheet itself traps carriers, or within 0.05 eV of those.", "In the screened hybrid the charge -2 isn't listed as stable, since it's the lowest only at Fermi levels where the perfect sheet itself traps carriers, or within 0.05 eV of those."], "host_values": {"lattice_constants_Å": {"HSE06": [3.543, 4.653], "r²SCAN+rVV10": [3.533, 4.606], "rev-vdW-DF2": [3.67, 4.376]}, "bonds_in_HSE06_Å": {"Ge–S": [2.4, 2.41]}, "band_gap_eV": {"HSE06": 2.46, "screened hybrid": 3.46, "r²SCAN+rVV10": 1.98, "rev-vdW-DF2": 1.65, "r²SCAN+rVV10 with spin–orbit coupling": 1.96, "G₀W₀ from r²SCAN, on HSE06's structure": 3.44}, "valence_band_from_the_vacuum_eV": {"HSE06": -5.59, "screened hybrid": -6.14, "r²SCAN+rVV10": -5.34, "rev-vdW-DF2": -5.16, "r²SCAN+rVV10 with spin–orbit coupling": -5.34}, "static_screening_length_in_r²SCAN+rVV10_Å": 34.8, "carriers_trapped_by_the_perfect_sheet": {"about": "In the same cells and methods, the sheet with no defect was searched for a pair of holes or of electrons that traps itself, from joined atoms and broken bonds, and in HSE06 for a single carrier, from a few distortions. A positive depth means that they are lower trapped than in the band, and a negative one that the state is metastable. No barrier to trapping was calculated, and none of this was checked against a measurement.", "states": [{"carriers": "an electron", "structure_in_HSE06": "No bond is made or broken. The sheet bends by 0.1 Å across the cell. The largest moment is 0.28 μB, on Ge.", "transition": "(0/-1)", "below_the_conduction_band_eV": {"HSE06": -0.33, "screened hybrid": 0.19}}, {"carriers": "two electrons", "structure_in_HSE06": "One S lies 0.87 Å outwards and 0.64 Å sideways from a site of S, with 2 Ge at 2.31 Å. From it, that site's other neighbours are 1 Ge at 3.06 Å. Of the host's atoms, these have drawn apart: Ge–S from 2.41 to 3.12 Å and Ge–S from 2.41 to 3.13 Å. The sheet bends by 0.4 Å across the cell.", "transition": "(0/-2)", "below_the_conduction_band_eV": {"HSE06": -0.29, "screened hybrid": 0.2, "r²SCAN+rVV10": -0.5}}, {"carriers": "a hole", "structure_in_HSE06": "No bond is made or broken. The sheet bends by 0.2 Å across the cell. The largest moment is 0.40 μB, on Ge.", "transition": "(+1/0)", "above_the_valence_band_eV": {"HSE06": -0.45, "screened hybrid": 0.01}}, {"carriers": "two holes", "structure_in_HSE06": "One S lies 0.40 Å outwards and 1.13 Å sideways from a site of S, with 3 Ge at 2.27, 2.50 and 2.58 Å. From it, that site's other neighbours are 1 Ge at 4.03 Å. The sheet bends by 0.5 Å across the cell.", "transition": "(+2/0)", "above_the_valence_band_eV": {"HSE06": -0.61, "screened hybrid": -0.24, "r²SCAN+rVV10": -0.97}}]}, "formation_energy_eV_per_formula_unit": {"HSE06": -0.44, "r²SCAN+rVV10": -0.32, "rev-vdW-DF2": -0.46}}, "formation_energy_when_neutral_eV": {"from solid Te (P3_121) and α-S": {"HSE06": 0.62, "r²SCAN+rVV10": 0.75, "rev-vdW-DF2": 0.72, "r²SCAN+rVV10 in the large cell": 0.73}, "on the two limits": "They are lower bounds, since a guest's own compounds with the host's elements may form first, which can raise them by several eV.", "Ge-rich, with Te from solid Te (P3_121)": {"HSE06": 0.17, "r²SCAN+rVV10": 0.42, "rev-vdW-DF2": 0.25}, "S-rich, with Te from solid Te (P3_121)": {"HSE06": 0.62, "r²SCAN+rVV10": 0.75, "rev-vdW-DF2": 0.72}}, "charge_with_the_Fermi_level_at_mid_gap": {"HSE06": "0", "screened hybrid": "0", "r²SCAN+rVV10": "0", "rev-vdW-DF2": "0"}, "charges_stable_within_the_gap": {"HSE06": [0], "screened hybrid": [1, 0]}, "charge_transition_levels": [{"transition": "(+2/+1)", "caution": "Some of these results are doubtful; see the notes after them.", "from_the_vacuum_eV": {"HSE06": -6.22, "screened hybrid": -6.44, "r²SCAN+rVV10": -6.01, "r²SCAN+rVV10 with spin–orbit coupling": -6.02}, "above_the_valence_band_eV": {"HSE06": -0.63, "screened hybrid": -0.3, "r²SCAN+rVV10": -0.68, "r²SCAN+rVV10 with spin–orbit coupling": -0.69}, "below_the_conduction_band_eV": {"HSE06": 3.09, "screened hybrid": 3.76, "r²SCAN+rVV10": 2.66, "r²SCAN+rVV10 with spin–orbit coupling": 2.64}, "notes_on_the_results": {"caution": ["In HSE06 and the screened hybrid the perfect sheet's own level for trapped holes is deeper than this one or within 0.2 eV of it, so in this step the defect holds them little better, if at all. At the charge +2, r²SCAN+rVV10 has another shape or spin than HSE06, and rev-vdW-DF2 starts from that. At the charge +1, r²SCAN+rVV10 has another shape or spin than HSE06, and rev-vdW-DF2 starts from that. At the charge +2 the carrier is lower when spread over the cell in r²SCAN+rVV10, where a higher state that holds it is counted. At the charge +1 the carrier is lower when spread over the cell in r²SCAN+rVV10, where a higher state that holds it is counted."]}}, {"transition": "(+1/0)", "caution": "Some of these results are doubtful; see the notes after them.", "from_the_vacuum_eV": {"HSE06": -5.89, "screened hybrid": -6.02, "r²SCAN+rVV10": -6.2, "rev-vdW-DF2": -6.18, "r²SCAN+rVV10 with spin–orbit coupling": -6.19, "r²SCAN+rVV10 in the large cell": -6.24}, "above_the_valence_band_eV": {"HSE06": -0.3, "screened hybrid": 0.13, "r²SCAN+rVV10": -0.87, "rev-vdW-DF2": -1.03, "r²SCAN+rVV10 with spin–orbit coupling": -0.85, "r²SCAN+rVV10 in the large cell": -0.9}, "below_the_conduction_band_eV": {"HSE06": 2.76, "screened hybrid": 3.33, "r²SCAN+rVV10": 2.85, "rev-vdW-DF2": 2.68, "r²SCAN+rVV10 with spin–orbit coupling": 2.81, "r²SCAN+rVV10 in the large cell": 2.88}, "notes_on_the_results": {"caution": ["In HSE06 and the screened hybrid the perfect sheet's own level for trapped holes is deeper than this one or within 0.2 eV of it, so in this step the defect holds them little better, if at all. At the charge +1, r²SCAN+rVV10 has another shape or spin than HSE06, and rev-vdW-DF2 starts from that. At the charge +1 the carrier is lower when spread over the cell in r²SCAN+rVV10, where a higher state that holds it is counted."]}}, {"transition": "(0/-1)", "caution": "Some of these results are doubtful; see the notes after them.", "from_the_vacuum_eV": {"HSE06": -2.87, "screened hybrid": -2.92, "r²SCAN+rVV10": -2.73, "r²SCAN+rVV10 with spin–orbit coupling": -2.74, "r²SCAN+rVV10 in the large cell": -2.72}, "above_the_valence_band_eV": {"HSE06": 2.72, "screened hybrid": 3.23, "r²SCAN+rVV10": 2.61, "r²SCAN+rVV10 with spin–orbit coupling": 2.6, "r²SCAN+rVV10 in the large cell": 2.62}, "below_the_conduction_band_eV": {"HSE06": -0.26, "screened hybrid": 0.23, "r²SCAN+rVV10": -0.62, "r²SCAN+rVV10 with spin–orbit coupling": -0.64, "r²SCAN+rVV10 in the large cell": -0.64}, "notes_on_the_results": {"caution": ["In HSE06 and the screened hybrid the perfect sheet's own level for trapped electrons is deeper than this one or within 0.2 eV of it, so in this step the defect holds them little better, if at all. At the charge -1 the carrier is lower when spread over the cell in HSE06 and r²SCAN+rVV10, where a higher state that holds it is counted."]}}, {"transition": "(-1/-2)", "caution": "Some of these results are doubtful; see the notes after them.", "from_the_vacuum_eV": {"HSE06": -2.83, "screened hybrid": -2.82, "r²SCAN+rVV10": -2.99, "r²SCAN+rVV10 with spin–orbit coupling": -2.99, "r²SCAN+rVV10 in the large cell": -3.0}, "above_the_valence_band_eV": {"HSE06": 2.76, "screened hybrid": 3.33, "r²SCAN+rVV10": 2.34, "r²SCAN+rVV10 with spin–orbit coupling": 2.34, "r²SCAN+rVV10 in the large cell": 2.33}, "below_the_conduction_band_eV": {"HSE06": -0.3, "screened hybrid": 0.13, "r²SCAN+rVV10": -0.36, "r²SCAN+rVV10 with spin–orbit coupling": -0.39, "r²SCAN+rVV10 in the large cell": -0.35}, "notes_on_the_results": {"caution": ["In HSE06 and the screened hybrid the perfect sheet's own level for trapped electrons is deeper than this one or within 0.2 eV of it, so in this step the defect holds them little better, if at all. At the charge -1 the carrier is lower when spread over the cell in HSE06 and r²SCAN+rVV10, where a higher state that holds it is counted."]}}], "agreement_of_the_methods": "HSE06, r²SCAN+rVV10 and rev-vdW-DF2 agree on the sign of the formation energy from the elements, and span 0.13 eV, or 17% of the largest. HSE06, screened hybrid, r²SCAN+rVV10 and rev-vdW-DF2 agree on its charge at mid-gap. From the vacuum, the 3 functionals' (+2/+1) levels span 0.43 eV, or 18% of HSE06's gap. From the vacuum, the 4 functionals' (+1/0) levels span 0.31 eV, or 13% of HSE06's gap. From the vacuum, the 3 functionals' (0/-1) levels span 0.19 eV, or 8% of HSE06's gap. From the vacuum, the 3 functionals' (-1/-2) levels span 0.17 eV, or 7% of HSE06's gap.", "states": [{"charge": 2, "method": "HSE06", "net_spin_μB": 0, "structure": "One Te lies 0.88 Å outwards and 0.94 Å sideways from a site of S, with 3 Ge at 2.62 and 2.87 (×2) Å. From it, that site's other neighbours are 1 Ge at 3.89 Å. The sheet bends by 0.3 Å across the cell.", "Bader_charges_e": ["Te -0.28"], "one_electron_levels_in_the_gap_eV": {"HSE06": ["1.45: empty, 52% on Ge, 33% on S, 15% on Te", "2.14: empty, 59% on Ge, 31% on S, 9% on Te", "2.34: empty, 65% on Ge, 31% on S, 5% on Te"], "r²SCAN+rVV10 with spin–orbit coupling": ["0.24 (×2): empty", "1.92 (×2): empty"]}, "charge_correction_eV": 2.59, "nearest_atoms": ["Te 0.24 -0.40 1.68", "Ge -0.35 -0.16 -1.12", "Ge 1.79 1.98 1.30", "Ge 1.33 -2.51 0.57", "Ge -2.21 2.53 0.96", "Ge -2.22 -2.52 1.07", "S 1.53 2.61 -0.99", "S 3.52 0.44 0.79", "S -3.75 0.72 0.78", "S -2.08 -1.79 -1.22", "S 1.50 -1.74 -1.53"]}, {"charge": 1, "method": "HSE06", "net_spin_μB": 1, "structure": "One Te lies 0.58 Å outwards and 0.32 Å sideways from a site of S, with 3 Ge at 2.77, 2.79 and 2.81 Å. The sheet bends by 0.2 Å across the cell.", "largest_moments_μB": ["Ge 0.21", "Te 0.14", "Ge 0.14", "S 0.11", "S 0.05"], "Bader_charges_e": ["Te -0.36"], "one_electron_levels_in_the_gap_eV": {"HSE06": ["0.47: down, empty, 48% on Ge, 38% on S, 14% on Te"], "r²SCAN+rVV10 with spin–orbit coupling": ["0.17: empty", "1.88 (×2): empty", "1.95: empty"]}, "charge_correction_eV": 0.66, "nearest_atoms": ["Te 0.00 0.00 1.50", "Ge -0.15 -0.32 -1.26", "Ge -2.03 1.94 1.31", "Ge 1.94 1.97 1.37", "Ge 1.59 -2.61 0.86", "Ge -1.97 -2.65 1.08", "S -1.86 2.56 -0.96", "S 1.69 2.58 -0.92", "S 3.55 0.25 0.91", "S -3.72 0.32 0.96", "S -1.92 -1.95 -1.20", "S 1.68 -1.94 -1.35"], "next_states_found": [{"higher_by_eV": {"HSE06": 0.0}, "net_spin_μB": 1, "structure": "One Te lies 0.60 Å outwards from a site of S, with 3 Ge at 2.65, 2.77 and 2.83 Å."}, {"higher_by_eV": {"HSE06": 0.36}, "net_spin_μB": 1, "structure": "One Ge lies 1.20 Å inwards and 1.11 Å sideways from a site of Ge, with 2 S at 2.27 and 2.29 Å, 1 Te at 2.54 Å and 1 Ge at 2.64 Å. One Te lies 1.25 Å outwards and 0.36 Å sideways from a site of S, with 2 Ge at 2.54 and 2.76 Å. From it, that site's other neighbours are 1 Ge at 4.26 Å. Those two sites are 2.41 Å apart. The sheet bends by 0.5 Å across the cell."}]}, {"charge": 0, "method": "HSE06", "net_spin_μB": 0, "structure": "One Te lies 0.52 Å outwards and 0.11 Å sideways from a site of S, with 3 Ge at 2.73 (×2) and 2.75 Å. The sheet bends by 0.2 Å across the cell.", "Bader_charges_e": ["Te -0.46"], "one_electron_levels_in_the_gap_eV": {"HSE06": [], "r²SCAN+rVV10 with spin–orbit coupling": []}, "nearest_atoms": ["Te 0.00 0.00 1.72", "Ge 0.00 -0.60 -0.96", "Ge 2.01 1.84 1.61", "Ge -2.01 1.84 1.61", "S 1.78 2.41 -0.71", "S -1.78 2.41 -0.71", "S 1.79 -2.21 -0.85", "S -1.79 -2.21 -0.85", "Ge 1.80 -3.00 1.41", "Ge -1.80 -3.00 1.41", "S 3.63 0.10 1.19", "S -3.63 0.10 1.19"], "next_states_found": [{"higher_by_eV": {"HSE06": 0.59}, "net_spin_μB": 0, "structure": "One Ge lies 0.72 Å inwards and 1.33 Å sideways from a site of S, with 2 S at 2.33 Å, 1 Te at 2.53 Å and 1 Ge at 2.62 Å. From it, that site's other neighbours are 1 Ge at 3.97 Å. One Te lies 1.50 Å outwards and 0.87 Å sideways from a site of S, with 2 Ge at 2.53 and 2.69 Å. A site of Ge is empty, and around it S–S is 3.57 Å, against 3.54 Å in the perfect sheet. Those two sites are 2.41 Å apart. The sheet bends by 0.5 Å across the cell."}]}, {"charge": -1, "method": "HSE06", "net_spin_μB": 1, "structure": "One Te lies 0.55 Å outwards and 0.26 Å sideways from a site of S, with 3 Ge at 2.71 (×2) and 3.01 Å. The sheet bends by 0.3 Å across the cell.", "largest_moments_μB": ["Ge 0.23", "Ge 0.23", "Te 0.08", "S 0.06"], "Bader_charges_e": ["Te -0.49"], "one_electron_levels_in_the_gap_eV": {"HSE06": ["1.74: up, filled, 63% on Ge, 27% on S, 10% on Te", "0.07: down, filled, 49% on S, 39% on Ge, 12% on Te"], "r²SCAN+rVV10 with spin–orbit coupling": ["0.30: filled", "0.42: filled", "1.11: filled", "1.77: empty"]}, "charge_correction_eV": 0.64, "nearest_atoms": ["Te 0.00 0.00 1.77", "Ge -0.01 -0.46 -0.91", "Ge -2.01 1.81 1.70", "Ge 2.27 1.98 1.69", "S -1.77 2.51 -0.60", "S 1.83 2.58 -0.59", "Ge 1.79 -2.83 1.34", "Ge -1.81 -2.84 1.36", "S -1.80 -2.10 -0.91", "S 1.76 -2.10 -0.93", "S 3.62 0.02 1.22", "S -3.67 0.15 1.18"], "next_states_found": [{"higher_by_eV": {"HSE06": 0.19}, "net_spin_μB": 1, "structure": "One Te lies 1.07 Å outwards and 0.57 Å sideways from a site of S, with 2 Ge at 2.70 and 2.76 Å. From it, that site's other neighbours are 1 Ge at 3.12 Å. Around a taken site of S, Ge–Ge has closed from 3.91 to 2.85 Å. The sheet bends by 0.4 Å across the cell."}, {"higher_by_eV": {"HSE06": 0.29}, "net_spin_μB": 1, "structure": "One Ge lies 0.98 Å inwards and 1.05 Å sideways from a site of Ge, with 2 S at 2.42 and 2.62 Å, 1 Ge at 2.66 Å and 1 Te at 2.75 Å. One Te lies 1.37 Å outwards and 0.43 Å sideways from a site of S, with 3 Ge at 2.75 (×2) and 2.92 Å. From it, that site's other neighbours are 1 Ge at 4.09 Å. Those two sites are 2.40 Å apart. The sheet bends by 0.4 Å across the cell."}]}, {"charge": -2, "method": "HSE06", "net_spin_μB": 0, "structure": "One Te lies 1.01 Å outwards and 0.55 Å sideways from a site of S, with 3 Ge at 2.72, 2.75 and 3.01 Å. Of the host's atoms, these have drawn together: Ge–Ge from 3.91 to 2.62 Å. Of the host's atoms, these have drawn apart: Ge–S from 2.41 to 3.30 Å. The sheet bends by 0.3 Å across the cell.", "Bader_charges_e": ["Te -0.55"], "one_electron_levels_in_the_gap_eV": {"HSE06": ["0.56: filled, 38% on S, 36% on Ge, 26% on Te", "1.10: filled, 72% on Ge, 23% on S, 5% on Te"], "r²SCAN+rVV10 with spin–orbit coupling": ["0.54 (×2): filled", "1.04 (×2): filled"]}, "charge_correction_eV": 2.59, "nearest_atoms": ["Te 0.08 -0.26 2.17", "Ge -0.29 -0.13 -0.55", "Ge -1.72 1.66 0.71", "Ge 1.93 1.67 1.71", "S 1.52 2.43 -0.63", "Ge 1.80 -2.86 1.51", "Ge -1.90 -2.77 1.49", "S -1.82 -2.05 -0.75", "S -3.70 0.31 0.99", "S 3.57 0.04 1.10"], "next_states_found": [{"higher_by_eV": {"HSE06": 0.12}, "net_spin_μB": 0, "structure": "One Ge lies 0.67 Å inwards and 0.83 Å sideways from a site of Ge, with 1 S at 2.48 Å, 1 Ge at 2.68 Å and 1 Te at 2.88 Å. From it, that site's other neighbours are 1 S at 2.75 Å. One Te lies 1.45 Å outwards and 0.64 Å sideways from a site of S, with 3 Ge at 2.74, 2.76 and 2.88 Å. From it, that site's other neighbours are 1 Ge at 4.00 Å. Those two sites are 2.41 Å apart. Of the host's atoms, these have drawn apart: Ge–S from 2.41 to 3.08 Å. The sheet bends by 0.4 Å across the cell."}, {"higher_by_eV": {"HSE06": 0.23}, "net_spin_μB": 0, "structure": "One Te lies 0.69 Å outwards and 0.55 Å sideways from a site of S, with 2 Ge at 2.70 Å. From it, that site's other neighbours are 1 Ge at 3.46 Å. Of the host's atoms, these have drawn together: Ge–Ge from 3.54 to 2.57 Å. Of the host's atoms, these have drawn apart: Ge–S from 2.41 to 3.27 Å. The sheet bends by 0.5 Å across the cell."}]}], "lowest_neutral_shapes_of_the_search": [{"method": "r²SCAN+rVV10, roughly, in the small cell", "above_the_lowest_eV": 0.0, "net_spin_μB": 0, "structure": "One Te lies 0.52 Å outwards and 0.11 Å sideways from a site of S, with 3 Ge at 2.72 (×2) and 2.75 Å."}, {"method": "r²SCAN+rVV10, roughly, in the small cell", "above_the_lowest_eV": 0.62, "net_spin_μB": 0, "structure": "One Ge lies 0.70 Å inwards and 1.33 Å sideways from a site of S, with 2 S at 2.33 Å, 1 Te at 2.53 Å and 1 Ge at 2.60 Å. From it, that site's other neighbours are 1 Ge at 3.94 Å. One Te lies 1.52 Å outwards and 0.91 Å sideways from a site of S, with 2 Ge at 2.53 and 2.70 Å. A site of Ge is empty, and around it S–S is 3.55 Å, against 3.53 Å in the perfect sheet. Those two sites are 2.40 Å apart. The sheet bends by 0.3 Å across the cell."}], "run_times": ["r²SCAN+rVV10 single point in our DFT code (48 atoms): 17 s on 4 vCPUs (AMD EPYC).", "r²SCAN+rVV10 rough relaxations of the search, up to eight in turn, in our DFT code, 20 runs (48 atoms): 36 to 1,111 s each on 4 vCPUs (AMD EPYC, AMD EPYC 9755, Intel Xeon).", "relaxations with a learned potential, and not DFT (48 atoms): 6 s on one shared H100.", "r²SCAN+rVV10 single point in our DFT code, 7 runs (100 atoms): 32 to 114 s each on 16 vCPUs (AMD EPYC, AMD EPYC 9755, Intel Xeon, Intel Xeon 6975P-C).", "r²SCAN+rVV10 relaxation in our DFT code, 15 runs (100 atoms): 99 to 727 s each on 16 vCPUs (AMD EPYC 9755, Intel Xeon 6975P-C).", "HSE06 single point in our DFT code (100 atoms): 12 s on one H200.", "HSE06 relaxation in our DFT code, 24 runs (100 atoms): 11 to 31 s each on one H100.", "HSE06 search for a lower electronic state in our DFT code, 6 runs (100 atoms): 25 to 33 s each on one H100.", "r²SCAN+rVV10 search for a lower electronic state in our DFT code, 6 runs (100 atoms): 152 to 286 s each on 16 vCPUs (AMD EPYC 9755, Intel Xeon 6975P-C).", "screened hybrid single point in our DFT code (100 atoms): 23 s on one H200.", "screened hybrid single point with a search for a lower electronic state in our DFT code, 5 runs (100 atoms): 33 to 75 s each on one H100.", "rev-vdW-DF2 single point in our DFT code (100 atoms): 49 s on 16 vCPUs (Intel Xeon).", "rev-vdW-DF2 relaxation with a search for a lower electronic state in our DFT code, 5 runs (100 atoms): 111 to 634 s each on 16 vCPUs (AMD EPYC 9755, Intel Xeon 6975P-C).", "r²SCAN+rVV10 spin–orbit single point in our DFT code (100 atoms): 9 s on one H200.", "r²SCAN+rVV10 spin–orbit single point with a search for a lower electronic state in our DFT code, 5 runs (100 atoms): 11 to 24 s each on one H100.", "r²SCAN+rVV10 single point in our DFT code (196 atoms): 10 s on one H200.", "r²SCAN+rVV10 relaxation in our DFT code, 5 runs (196 atoms): 14 to 43 s each on one H100."]}